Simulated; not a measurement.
{"formula": "AlSnO(BO3)", "space_group": "Pnma", "property": "band gap", "method": {"name": "HSE06, without phonons or spin–orbit coupling, but for the values that name the coupling", "program": "dft", "known_error": "In our tests on 31 oxides and halides of Zn, Cd, Ga, In, Ge, Sn or Sb, HSE06's gap was nearly always narrower than the measured one, by 0.55 eV on average."}, "notes": ["The change that spin–orbit coupling makes to the gap is from HSE06 made self-consistent with it."], "values": {"band_gap_eV": 3.66, "gap_type": "direct", "valence_top_at": "Γ", "conduction_bottom_at": "Γ", "least_direct_gap_eV": 3.66, "band_gap_with_spin_orbit_eV": 3.64, "least_direct_gap_with_spin_orbit_eV": 3.64}, "measured": ["Measured: band gap 3.73 eV (powder, UV/Vis diffuse reflectance).", "Measured: band gap 3.69 eV (powder, UV/Vis diffuse reflectance)."], "structure": {"cell": {"a": 7.226, "b": 5.69, "c": 7.746}, "sites": [["Al", "4a", 0, 0, 0], ["Sn", "4c", 0.0933, 0.25, 0.3618], ["B", "4c", 0.2743, 0.25, 0.7646], ["O", "4c", 0.1572, 0.25, 0.9034], ["O", "4c", 0.4009, 0.25, 0.3808], ["O", "8d", 0.1637, 0.5419, 0.1928]], "relaxed_in": "r²SCAN", "starting_structure": "a guess, made by putting other elements into another crystal's structure, and relaxing or resizing it with learned potentials"}, "ground_state": {"method": "r²SCAN", "program": "dft", "energy_above_hull_meV_per_atom": 0, "band_gap_eV": 3.13, "band_gap_with_spin_orbit_eV": 3.11, "magnetic_order": "none"}, "run_times": {"this_property": ["HSE06 single point with band energies (28 atoms, 16 k-points, bands at 1 k-point): 21 s on 16 vCPUs (AMD EPYC).", "HSE06 single point (28 atoms, 3×3×3 k-mesh): 21 s on 16 vCPUs (AMD EPYC).", "HSE06+SOC single point (28 atoms, 3×3×3 k-mesh): 2.3 min on 16 vCPUs (AMD EPYC).", "Together these used 47 vCPU-minutes."]}}